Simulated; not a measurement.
{"formula": "Ti2Zn", "space_group": "Cmcm", "property": "orbital make-up of the electronic states", "method": {"name": "r²SCAN, with Löwdin's projections of the states", "program": "our DFT code", "known_error": "In our tests on 61 crystals, our DFT code and VASP agreed within 0.05 eV on a centre and 1 point on a share nine times in ten, but another choice of orbitals often changes a share by 10 to 60% of itself, and typically moves a centre by 0.1 eV, or by 0.3 for an early metal's d and 0.7 for a metal's p."}, "notes": ["Our DFT code projects the states on free atoms' orbitals, made orthogonal by Löwdin's method, and our own script averages over energy, so counts and shares are approximate.", "A shell's centre is the mean energy of the middle 80% of its filled states, over all its element's atoms, and its marks are the means around their 10% and 90% points. Its count includes its share of the bonds, so a formally empty shell has one too.", "In our tests against measurement (in arXiv:1505.05245 and arXiv:2007.11150), r²SCAN put the d states of Zn and Cd 1.6 to 3.2 eV too high.", "Energies are from the Fermi level, and states are counted down to −17 eV. A shell may have gaps between its marks, so its centre is a mean and needn't be a level. Weight in a distant band can pull a mark far out, and the centre too.", "Densities of states are of both spins, and are converged to about 5%, except beside narrow peaks and in dips. Those at the Fermi level are averaged over about 0.1 eV, so beside a steep edge they take in its tail.", "The rest of the states lies in shells that aren't named, such as most elements' outer s, or in no orbital, as between the atoms. Most metals' empty p shells aren't projected on, so their neighbours' counts and shares take in part of that weight.", "The remaining notes are on the crystal's structure and ground state.", "r²SCAN can give a metal moments that are too large, or that the real one lacks, and can choose the wrong order."], "caution": "The crystal's structure or ground state is in some doubt; see the notes after the results.", "values": {"filled_shells": {"Ti 3d": {"electrons_per_atom": 3.1, "centre_eV": -1.35, "lower_mark_eV": -3.1, "upper_mark_eV": -0.3}, "Zn 3d": {"electrons_per_atom": 9.9, "centre_eV": -7.33, "lower_mark_eV": -7.6, "upper_mark_eV": -7.0}}, "states_at_the_fermi_level_per_eV_per_atom": 0.65, "mean_states_per_eV_per_atom_in_ranges_from_the_fermi_level": {"−1.5 to 0 eV": 0.96, "−0.3 to 0 eV": 0.7, "0 to 0.3 eV": 0.6, "0 to 1.5 eV": 1.15}, "shares_at_the_fermi_level_percent": {"Ti 3d": 84, "Zn 3d": 1, "the rest": 15}, "states_at_the_fermi_level_per_eV_per_atom_of_its_element": {"Ti 3d": 0.82, "Zn 3d": 0.013}}, "structure": {"cell": {"a": 2.815, "b": 14.898, "c": 4.594}, "sites": [["Ti", "4c", 0, 0.1101, 0.25], ["Ti", "4c", 0, 0.7821, 0.25], ["Zn", "4c", 0, 0.4486, 0.25]], "relaxed_in": "r²SCAN", "starting_structure": "a calculated one from the Open Quantum Materials Database"}, "ground_state": {"method": "r²SCAN", "program": "our DFT code", "energy_above_hull_meV_per_atom": 31, "magnetic_order": "antiferromagnetic"}, "notes_on_the_results": {"notes": ["Within 1.5 eV of the Fermi level the density of states, per eV and atom and averaged over about 0.1 eV, is highest (1.62) at +1.10 eV. Within 1.5 eV of the Fermi level it is lowest (0.55) at +0.20 eV.", "The remaining notes are on the crystal's structure and ground state.", "The crystal lies 31 meV per atom above another structure of this formula, one from the Materials Project in space group I4/mmm."]}, "run_times": {"this_property": ["Our DFT code, r²SCAN single point with density of states (6 atoms, 1,352 k-points, 8,064-point k-mesh for the density of states, spin-polarised): 2.8 min on 16 vCPUs (AMD EPYC)."]}}